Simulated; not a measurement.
{"formula": "DyOF", "space_group": "R-3m", "property": "point defect", "of": {"defect": "interstitial H"}, "method": {"name": "DD-RSH-CAM supercell at one k-point, with the atoms held where r²SCAN left them after a search in PBEsol, and corrected for its size", "program": "VASP 6.6.1, with our DFT code for the band gap and the permittivities, and pydefect 0.10.1 for the correction", "known_error": "Hydrogen's levels were 0.13 eV from measured ones on average in eight semiconductors, though in wide gaps it came out deep where a shallow state is also seen."}, "notes": ["Charges from +1 to −1 were calculated, in a supercell of 66 atoms whose images lie 10.0 Å apart. There, at one mean-value k-point, away from Γ, VASP relaxed eleven defect structures with PBEsol, and then, with r²SCAN, the best at each charge that the defect held. A relaxation stops, often at its first step in the second functional, once it is predicted to gain under 4 meV more in the first or 8 meV in the second, and that gain is counted. One that runs out of steps may have up to 50 meV left. The size correction (after Kumagai and Oba) uses a static permittivity of 11.8 to 12.5 by axis.", "Only its likeliest places were calculated, so a lower one may have been missed. Only the nearest neighbours are listed, so longer bonds may be left out.", "In our tests on nine oxides of Zn, Cd or main-group metals, DD-RSH-CAM's gap was always wider than the measured one, by 0.7 eV on average. So this gap may be too wide, and levels may lie nearer one edge or both than is given.", "The remaining notes are on the crystal's structure and ground state.", "Dy is calculated as trivalent, with its 4f electrons held in the core, so their moment and levels are left out. Its PAW file is pslibrary's, regenerated with an added f projector that was set by agreement with VASP.", "The gap in r²SCAN is usually too narrow, but the 4f levels that are left out, above all Pr's and Tb's, can really lie inside a wide gap, and make the real one narrower still."], "structure": {"cell": {"a": 3.789, "c": 18.845}, "sites": [["Dy", "6c", 0, 0, 0.2417], ["O", "6c", 0, 0, 0.1213], ["F", "6c", 0, 0, 0.3696]], "relaxed_in": "r²SCAN", "starting_structure": "a calculated one from the Materials Project"}, "values": {"host_band_gap_eV": 8.49, "stable_charges": [1, -1], "transition_levels": [{"charges": "+1/-1", "above_valence_band_eV": 5.21, "below_conduction_band_eV": 3.28}]}, "ground_state": {"method": "r²SCAN", "program": "our DFT code", "energy_above_hull_meV_per_atom": 0, "magnetic_order_without_4f_moments": "none"}, "notes_on_the_results": {"notes": ["VASP then ran DD-RSH-CAM on three of the defect's structures and on the perfect cell, with the atoms held. Those are the states that were stable in r²SCAN or might become so, and the hybrid hasn't tested any other charge. The valence-band top is the perfect cell's highest level, moved by r²SCAN's step from its k-point to the true top, and the gap of 8.5 eV is DD-RSH-CAM's by our DFT code. The 4f electrons of Dy are held in the core, so any band edge, level or trapping that they would bring is left out. DD-RSH-CAM's share of exact exchange falls from 100% at short range to 31% at long range, which is the inverse of the crystal's electronic permittivity, and is half way between at 0.3 Å.", "As the Fermi level rises through the gap, the defect's charge goes from +1 to −1. (+1/−1) lies 5.21 eV above the valence-band top and 3.28 eV below the conduction-band bottom. It takes more than one electron at once (negative U), and there the charge 0 lies 1.34 eV higher.", "Counting from the valence-band top, the study from r²SCAN's energies, in HSE06's gap of 6.7 eV, has (+1/−1) at 3.81 eV. That puts (+1/−1) 2.85 eV below HSE06's conduction-band bottom.", "At a charge of +1, it has 1 O at 0.98 Å. At a charge of −1, it has 6 O at 2.45 Å, 6 Dy at 2.51 Å and 2 F at 2.51 Å."]}, "run_times": {"this_property": ["Our DFT code, r²SCAN DFPT permittivity and Born charges with their ground state (6 atoms, 108 k-points): 25 s on 4 vCPUs (AMD EPYC).", "Our DFT code, RPA@r²SCAN dielectric matrix at one q-point with its ground state (6 atoms, 4 k-points, 701 empty bands, 150 eV screening cutoff): 6 s on 4 vCPUs (AMD EPYC).", "Our DFT code, DD-RSH-CAM single point (6 atoms, 64 k-points): 9 s on 16 vCPUs (AMD EPYC).", "Our DFT code, DD-RSH-CAM's screened stand-in single point with band energies (6 atoms, 64 k-points, bands at 2 k-points): 16 s on 16 vCPUs (AMD EPYC).", "Our DFT code, r²SCAN single point (6 atoms, 108 k-points): 5 s on 4 vCPUs (Intel Xeon).", "Our DFT code, HSE06 single point with band energies (6 atoms, 64 k-points, bands at 2 k-points): 18 s on 16 vCPUs (AMD EPYC).", "Our DFT code, r²SCAN single point with band energies (6 atoms, 256 k-points, bands at 4 k-points): 9 s on 4 vCPUs (AMD EPYC).", "Our DFT code, r²SCAN DFPT Γ-point phonons, permittivity and Born charges with their ground state (6 atoms, 108 k-points): 36 s on 4 vCPUs (AMD EPYC 9R45).", "pydefect, finite-size charge corrections, 13 runs: 2 to 3 s each on 4 vCPUs, summing to 32 s.", "Its runs, timed or not, include those on the perfect crystal, and the semilocal search for the defect's structures."]}}